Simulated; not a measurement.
{"formula": "Mn3Pd2Au", "space_group": "P4/mmm", "property": "altermagnetism and spin splitting", "method": {"name": "r²SCAN", "program": "dft", "known_error": "Its classing of a given order agreed with a second analysis for all 137 antiferromagnets in our tests, so it is as sure as the calculated order and structure."}, "notes": ["The values leave out spin–orbit coupling.", "The remaining notes are on the crystal's structure and ground state.", "r²SCAN can give a metal moments that are too large, or that the real one lacks, and can choose the wrong order.", "r²SCAN's large moments on Mn made several metals' volumes over 5% too large in our tests."], "caution": "The crystal's structure or ground state is in some doubt; see the notes after the results.", "structure": {"cell": {"a": 2.871, "c": 11.116}, "sites": [["Mn", "1a", 0, 0, 0], ["Mn", "2g", 0, 0, 0.3233], ["Pd", "2h", 0.5, 0.5, 0.1614], ["Au", "1d", 0.5, 0.5, 0.5]], "relaxed_in": "r²SCAN", "starting_structure": "a calculated one from the Alexandria database"}, "values": {"is_altermagnet": false, "largest_spin_moment_within_a_sphere_μB": 4.15}, "ground_state": {"method": "r²SCAN", "program": "dft", "energy_above_hull_meV_per_atom": 22, "magnetic_order": "antiferromagnetic"}, "notes_on_the_results": {"notes": ["In the calculated order, spins are opposed in all of the Mn1–Mn1 pairs at 2.87 Å and in all of the Mn2–Mn2 pairs at 2.87 Å. An element's sites are numbered as they come in the structure. The real crystal's pattern can be another.", "It isn't an altermagnet, since a translation takes one spin's atoms to the other's, which makes the two spins' bands the same at every k-point. None of the orders that were searched is one.", "The remaining notes are on the crystal's structure and ground state.", "The crystal's relaxation moved far from the starting structure."]}}